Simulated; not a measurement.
{"formula": "GaAlO3", "space_group": "R32", "property": "point defect", "of": {"defect": "O vacancy", "site": ["O", "9e", 0.7055, 0, 0.5]}, "method": {"name": "r²SCAN supercell at one k-point, searched from several starting structures in PBEsol, corrected for its size, and set against HSE06's band edges, with the energies of the states that are stable or nearly so from a larger supercell of 190 atoms", "program": "VASP 6.6.1, with our DFT code for the band edges and the permittivity, and pydefect 0.10.1 for the correction", "known_error": "Seven anion vacancies' levels were 0.6 eV from measured ones on average; formation energies were 0.5 eV off for Schottky and Frenkel pairs, nearly all in halides, and a like calculation of neutral oxygen vacancies was 0.8 eV off; those tests had no larger supercell."}, "notes": ["An element's sites are numbered in the order in which the structure lists them. HSE06 often makes so wide a gap too narrow, by a few tenths of an eV or, in the widest, by over 2 eV, so levels may lie further from one edge or both than is given, and one just inside the true gap may be missed. The edges' error also passes into the formation energies of charged states, and of those with a shallow or localised carrier.", "The remaining notes are on the crystal's structure and ground state.", "The gap in r²SCAN is typically 20 to 30% too narrow, by our tests."], "values": {"host_band_gap_eV": 6.02, "stable_charges": [2, 0], "transition_levels": [{"charges": "+2/0", "above_valence_band_eV": 3.1, "below_conduction_band_eV": 2.93}], "formation_energy_with_fermi_level_at_valence_band_top_eV": {"+2": -4.16, "+1": -0.96, "0": 2.04, "-1": 8.07, "-2": 14.22}, "formation_energy_with_fermi_level_in_mid_gap_eV": 1.87, "growth_for_these_energies": {"favours_the_defect": "most", "chemical_potentials_from_elements_at_0_K_eV": {"O": -3.36}, "in_equilibrium_with": ["the phases into which the crystal would decompose, in its place", "solid Al₂O₃ from the Materials Project", "solid GaO from our own calculations"]}, "opposite_growth": {"chemical_potentials_from_elements_at_0_K_eV": {"O": -1.1}, "in_equilibrium_with": ["the phases into which the crystal would decompose, in its place", "O₂ gas at 1000 K and 1 bar"], "adds_to_formation_energy_eV": 2.26}, "capture_of_a_carrier": {"charge_before": 1, "captures": "electron", "zero_phonon_line_eV": 3.03, "relaxation_energy_eV": 1.71, "mean_phonon_energy_meV": 51, "huang_rhys_factor": 33.5, "classical_barrier_to_nonradiative_capture_eV": 0.26, "emission_peak_if_radiative_eV": 1.32, "emission_width_at_300_K_eV": 0.8}}, "structure": {"cell": {"a": 4.876, "c": 13.212}, "sites": [["Ga", "6c", 0, 0, 0.1043], ["Al", "6c", 0, 0, 0.3971], ["O", "9d", 0.3165, 0, 0], ["O", "9e", 0.7055, 0, 0.5]], "relaxed_in": "r²SCAN", "starting_structure": "an ordered model of a disordered alloy, made by putting other elements into a structure from the Materials Project or the Crystallography Open Database and relaxing it with the learned potential PET-OMat"}, "ground_state": {"method": "r²SCAN", "program": "our DFT code", "energy_above_hull_meV_per_atom": 20, "magnetic_order": "none"}, "notes_on_the_results": {"notes": ["Charges from +2 to −2 were calculated, in a supercell of 80 atoms whose images lie 9.8 Å apart. There, at one mean-value k-point, away from Γ, VASP relaxed 17 defect structures with PBEsol, and then, with r²SCAN, the best at each charge that the defect held. A relaxation stops, often at its first step in the second functional, once it is predicted to gain under 4 meV more in the first or 8 meV in the second, and that gain is counted. One that runs out of steps may have up to 50 meV left. The size correction (after Kumagai and Oba) uses a static permittivity of 10.7 to 14.9 by axis. Each of two sites of O had its own search through the charges. The numbers here are for the site O2, on which the defect costs least in r²SCAN, to within 0.1 eV, in mid-gap.", "Aligned by the mean electrostatic potential, HSE06's valence-band top lies 0.85 eV below r²SCAN's, and its conduction-band bottom 0.22 eV above r²SCAN's, whose gap is 4.96 eV with the supercell's settings. Unless it is said below, a deep level stays put while those edges move, so its depth changes by that edge's shift.", "With r²SCAN, VASP also relaxed the states that are stable or nearly so in a larger supercell, of 190 atoms whose images lie 13.0 Å apart, and corrected them likewise. That changed their energies by −0.02 eV at +2, −0.02 eV at +1, −0.03 eV at 0, −0.02 eV at −1 and −0.05 eV at −2. The results include those changes, while the structures, the relaxation that follows a capture and any other state's energy are the first cell's. Counting from the valence-band top, the first cell alone gave (+2/0) at 3.10 eV; (0/−1) at 6.01 eV.", "The level (+2/0) takes more than one electron at once (negative U), and there the charge +1 lies 0.10 eV higher. No negative state was found to be stable in the gap (though the crossing (0/−1) lies only 0.01 eV inside the conduction band).", "At a charge of +2, its 2 nearest Ga (at first 1.91 Å away) move about 0.25 Å outwards, and its 2 nearest Al (at first 1.98 Å away) move about 0.2 Å outwards. At a charge of 0, its 2 nearest Ga (at first 1.91 Å away) move about 0.3 Å inwards, and its 2 nearest Al (at first 1.98 Å away) move about 0.15 Å outwards.", "These energies put the crystal 20 meV per atom above its competing phases of other formulas, which is within the functional's error, so it is taken as level with them, which narrows the chemical potentials' range or fixes them.", "At a charge of +1 the defect can capture an electron from the conduction-band bottom, which frees 3.03 eV. The atoms then move, by 4.2 amu^½ Å in mass-weighted distance, and give 1.71 eV to phonons, so the emission peaks at 1.32 eV. Of that relaxation, 0.42 eV is the correction for the cell's size, mostly for the ions' polarisation beyond it. The motion and its forces are only those within the cell. By the forces that set off that motion, the phonons' mean energy is 51 meV, and so the Huang–Rhys factor is 33. That makes the band 0.69 eV wide at half its height in the cold, and 0.80 eV at 300 K. The two states' parabolas cross 0.26 eV up, which is the classical barrier to capture without light. Any error in HSE06's gap passes into these energies. This capture is at the level (+1/0), 3.00 eV above the valence-band top and 3.03 eV below the conduction-band bottom. That isn't among the levels above, since the state at a charge of +1 misses being stable by 0.10 eV where it comes nearest. In that state, with one unpaired electron and 40% of the atoms' spin on two Ga, its 2 nearest Ga (at first 1.91 Å away) move about 0.05 Å outwards, and its 2 nearest Al (at first 1.98 Å away) move about 0.15 Å outwards. Stiff modes rule the phonons' mean energy, so the Huang–Rhys factor is a lower bound. In our tests in GaN, this method's emission peaks were 0.15 to 0.9 eV too low.", "The levels on the other site are only for information, and are from r²SCAN's energies in the first supercell, counted from HSE06's valence-band top. On O1 it costs 0.24 eV more in mid-gap, and has (+2/+1) at 3.50 eV; (+1/0) at 3.82 eV.", "O₂ is taken as no richer than at 1000 K and 1 bar, and all else is at 0 K. With the Fermi level less than 2.08 eV above the valence-band top its energy is below zero, so it would form until it had pushed the Fermi level back."]}, "run_times": {"this_property": ["Our DFT code, r²SCAN single point (10 atoms, 100 k-points): 5 s on 4 vCPUs (AMD EPYC).", "Our DFT code, HSE06 single point with band energies (10 atoms, 4×4×4 k-mesh, bands at 3 k-points): 18 s on 16 vCPUs (AMD EPYC).", "Our DFT code, r²SCAN single point with band energies (10 atoms, 6×6×6 k-mesh, bands at 4 k-points): 8 s on 4 vCPUs (AMD EPYC).", "Our DFT code, r²SCAN DFPT Γ-point phonons, permittivity and Born charges with their ground state (10 atoms, 100 k-points, further k-points of its own for the field's response): 11 s on 16 vCPUs (AMD EPYC).", "pydefect, finite-size charge corrections, 24 runs: 2 to 4 s each on 4 vCPUs, summing to 62 s.", "Its runs, timed or not, include those on the perfect crystal, and any on an element, but not those behind its hull of competing phases."]}}